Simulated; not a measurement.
{"formula": "Mg3TeO6", "space_group": "R-3", "property": "refractive index and optical absorption", "method": {"name": "r²SCAN by independent particles, moved to HSE06's gap, without excitons, local fields, phonons or spin–orbit coupling", "program": "dft", "known_error": "In our tests on 54 crystals with direct gaps over 1.2 eV, it missed the refractive index measured below the gap by 3% on average, while Abbe numbers were about a quarter too high, and absorption near the edge was often only half the measured."}, "notes": ["If p, d or f levels of Te form a band edge, spin–orbit coupling mixes them, which can brighten a weak or forbidden transition, though not one that parity forbids, and can shrink the spread between polarisations.", "The remaining notes are on the crystal's structure and ground state.", "The gap in r²SCAN is typically 20 to 30% too narrow, by our tests."], "caution": "The crystal's structure or ground state is in some doubt; see the notes after the results.", "values": {"refractive_index_at_long_wavelengths": 1.75, "electronic_permittivity": 3.05, "refractive_index_at_589_nm": 1.77, "refractive_index_at_589_nm_by_polarisation": {"across c": 1.77, "along c": 1.76}, "birefringence_at_long_wavelengths": 0.004, "birefringence_at_589_nm": 0.004, "abbe_number": 52, "onset_of_direct_absorption_at_1_per_μm_eV": 5.55, "onset_above_band_gap_eV": 0.44, "onset_of_direct_absorption_at_10_per_μm_eV": 6.08, "direct_absorption_at_589_nm_per_μm": 0, "efficiency_of_an_ideal_solar_cell_0.5_μm_thick_by_direct_absorption_percent": 0.0}, "structure": {"cell": {"a": 8.6, "c": 10.322}, "sites": [["Mg", "18f", 0.0404, 0.2653, 0.2111], ["Te", "3a", 0, 0, 0], ["Te", "3b", 0, 0, 0.5], ["O", "18f", 0.025, 0.1857, 0.8844], ["O", "18f", 0.0291, 0.2017, 0.4006]], "relaxed_in": "r²SCAN", "starting_structure": "a calculated one from the Materials Project"}, "ground_state": {"method": "r²SCAN", "program": "dft", "energy_above_hull_meV_per_atom": 0, "magnetic_order": "none"}, "notes_on_the_results": {"notes": ["Every transition is moved up by 1.09 eV, which makes the least direct gap 5.34 eV, as in HSE06. The band gap in HSE06 is 5.10 eV, and without phonons nothing is absorbed between the two.", "The transition across r²SCAN's least direct gap, at Γ, is forbidden or nearly so: its Kane energy 2|p|²/m is under 0.01 eV. The first transition at that point whose mean Kane energy is 1 eV or more lies 0.20 eV higher.", "Some polarisation reaches 1 per μm at 5.54 eV, and at 5.73 eV all of them do, a spread of 0.20 eV. By axis, it is first reached at 5.54 eV across c and 5.73 eV along c.", "Up to 12 eV, the mean ε₂, smoothed, has peaks of 2.2 at 7.1 eV, 5.0 at 11.2 eV and 5.0 at 11.7 eV.", "The onsets share the error of HSE06's gap. In our tests on crystals other than halides to which it gave 4 to 6 eV, HSE06 missed 14 measured band gaps by 0.4 eV on average, nearly always too narrow, and 28 edges of absorption by as much, either way.", "The remaining notes are on the crystal's structure and ground state.", "Learned potentials relaxed some other structures of this formula and put them higher, and DFT didn't calculate them, so one may still be lower."]}, "run_times": {"this_property": ["HSE06 single point with band energies (20 atoms, 3×3×3 k-mesh, bands at 2 k-points): 34 s on 16 vCPUs (AMD EPYC).", "r²SCAN single point with independent-particle optics, 2 runs (20 atoms, 81 k-points): 15 s (1 k-point for the optics, 32 empty bands) and 4.0 min (52 empty bands) on 4 vCPUs (Intel Xeon).", "Together these used 26 vCPU-minutes."]}}